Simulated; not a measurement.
{"formula": "Ba2Mg6PdZn", "space_group": "Fm-3m", "property": "magnetic ground state among collinear orders", "method": {"name": "r²SCAN", "program": "dft", "known_error": "On metals with no moment on V to Ni or in an f shell in our tests, it told rightly whether a magnet has a net moment or is an antiferromagnet in 4 of 7, gave moments to 7 of 18 that have no magnetic order, and made weak magnets' moments several times too large. Its competing phases and elements may have used any of our builds. Put on one zero, their energies agreed within 0.13 meV per atom in nine of ten, but about one magnetic run in fifty ended in another state."}, "notes": ["The moments are spins alone, and a site's is that within a sphere whose radius is about 0.4 of its atom's shortest bond.", "The polarisation is averaged over about 0.1 eV.", "r²SCAN can give a metal moments that are too large, or that the real one lacks, and can choose the wrong order."], "caution": "Some of these results are doubtful; see the notes after them.", "structure": {"cell": {"a": 10.415}, "sites": [["Ba", "8c", 0.25, 0.25, 0.25], ["Mg", "24e", 0.2447, 0, 0], ["Pd", "4a", 0, 0, 0], ["Zn", "4b", 0.5, 0.5, 0.5]], "relaxed_in": "r²SCAN", "starting_structure": "a calculated one from the Alexandria database"}, "values": {"magnetic_order": "ferromagnetic", "kind_of_order_is_decided_in_this_method": true, "net_moment_μB_per_formula_unit": 1.77, "magnetisation_T": 0.073, "site_moments_μB": {"Ba": 0.19, "Pd": 0.09, "Zn": -0.04}, "spin_polarisation_at_fermi_level_percent": 37, "list_of_orders": [{"order": "parallel spins", "energy_meV_per_magnetic_atom": 0}, {"order": "spins opposed in 1/6 of the Ba–Ba pairs at 5.21 Å", "energy_meV_per_magnetic_atom": 32}, {"order": "no moments", "energy_meV_per_magnetic_atom": 102}]}, "ground_state": {"method": "r²SCAN", "program": "dft", "energy_above_hull_meV_per_atom": 55}, "notes_on_the_results": {"notes": ["By their coarse meshes of k-points, the list's energies can be several meV off.", "This is the lowest state found from seven collinear starts. The list's distances and energies, per Ba, are from rougher runs with fewer k-points, on the structure relaxed from parallel spins. With the full k-points, and relaxed only where that promised a gain, the best other state lies 29 meV per Ba higher. Most of the moment lies outside the spheres of the atoms that count as magnetic, so these energies aren't couplings between those atoms' spins. The best other state turns over less often than the simplest orders do, as with two layers up and two down, or unevenly, as with one spin in four. None of those simplest orders was found below the state without moments. Against parallel spins, that lies at +99 meV per Ba with the full k-points."]}}